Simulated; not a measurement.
{"formula": "Sr2CeThN4", "space_group": "P2/m", "property": "orbital make-up of the electronic states", "method": {"name": "r²SCAN, with Löwdin's projections of the states", "program": "our DFT code", "known_error": "In our tests on 61 crystals, our DFT code and VASP agreed within 0.05 eV on a centre and 1 point on a share nine times in ten, but another choice of orbitals often changes a share by 10 to 60% of itself, and typically moves a centre by 0.1 eV, or by 0.3 for an early metal's d and 0.7 for a metal's p."}, "notes": ["Our DFT code projects the states on free atoms' orbitals, made orthogonal by Löwdin's method, and our own script averages over energy, so counts and shares are approximate.", "A shell's centre is the mean energy of the middle 80% of its filled states, over all its element's atoms, and its marks are the means around their 10% and 90% points. Its count includes its share of the bonds, so a formally empty shell has one too.", "What a shell has below the lowest energy that is counted, as in the 2s bands of N, O and F, is left out, so its count can be short.", "Energies are from the valence-band top, and states are counted down to −12 eV. A shell may have gaps between its marks, so its centre is a mean and needn't be a level. Weight in a distant band can pull a mark far out, and the centre too.", "The shares of the highest filled and the lowest empty state are means over any states that are degenerate with them. Those within 0.3 eV can differ, since a flatter band nearby can outweigh that state.", "In reality the 5f states of Th are much changed by spin–orbit coupling and by correlation, which are left out, so their figures are only a rough guide.", "The rest of the states lies in shells that aren't named, such as most elements' outer s, or in no orbital, as between the atoms. Most metals' empty p shells aren't projected on, so their neighbours' counts and shares take in part of that weight.", "The empty d shell of Sr is projected on for the shares, and not for the counts.", "The d shells of Sr, Ce and Th are wide enough to take in part of the neighbours' states, so their weight in the filled states can be too high.", "The f shell of Th is empty in the free atom, so its count is mixed in from other states, and its weight in the filled states depends much on the projection.", "These states are calculated without spin–orbit coupling, which would split Ce 4f, Th 5f and Th 6d.", "The remaining notes are on the crystal's structure and ground state.", "The gap in r²SCAN is typically 20 to 30% too narrow, by our tests.", "With spin–orbit coupling a gap in r²SCAN is usually too narrow, so it needn't be nearer the real one than the gap without."], "structure": {"cell": {"a": 6.376, "b": 3.685, "c": 6.4, "beta": 109.38}, "sites": [["Sr", "1a", 0, 0, 0], ["Sr", "1e", 0.5, 0.5, 0], ["Ce", "1f", 0, 0.5, 0.5], ["Th", "1g", 0.5, 0, 0.5], ["N", "2m", 0.233, 0, 0.7082], ["N", "2n", 0.2599, 0.5, 0.2902]], "relaxed_in": "r²SCAN", "starting_structure": "a calculated one from the Alexandria database"}, "values": {"filled_shells": {"Ce 5d": {"electrons_per_atom": 1.8, "centre_eV": -1.85, "lower_mark_eV": -5.9, "upper_mark_eV": -0.7}, "Ce 4f": {"electrons_per_atom": 0.9, "centre_eV": -0.88, "lower_mark_eV": -1.9, "upper_mark_eV": -0.4}, "Th 6d": {"electrons_per_atom": 1.8, "centre_eV": -1.91, "lower_mark_eV": -5.2, "upper_mark_eV": -0.9}, "Th 5f": {"electrons_per_atom": 0.7, "centre_eV": -1.12, "lower_mark_eV": -5.7, "upper_mark_eV": -0.4}, "N 2p": {"electrons_per_atom": 4.2, "centre_eV": -1.33, "lower_mark_eV": -2.4, "upper_mark_eV": -0.4}}, "shares_within_0.3_eV_of_the_valence_band_top_percent": {"N 2p": 76, "Sr 4d": 6, "Ce 4f": 4, "Th 5f": 3, "Ce 5d": 2, "Th 6d": 1, "the rest": 9}, "shares_within_0.3_eV_of_the_conduction_band_bottom_percent": {"Ce 4f": 86, "Sr 4d": 7, "Th 6d": 3, "Ce 5d": 2, "N 2p": 1, "Th 5f": 1, "the rest": 1}, "shares_of_the_highest_filled_state_percent": {"N 2p": 80, "Ce 4f": 9, "Th 5f": 2, "the rest": 10}, "shares_of_the_lowest_empty_state_percent": {"Sr 4d": 56, "Th 6d": 25, "Ce 5d": 15, "N 2p": 3, "the rest": 1}}, "ground_state": {"method": "r²SCAN", "program": "our DFT code", "energy_above_hull_meV_per_atom": 5, "magnetic_order": "none"}, "run_times": {"this_property": ["Our DFT code, r²SCAN single point with density of states, 2 runs (8 atoms, 112 k-points, 1,215-point k-mesh for the density of states): 23 s each on 16 vCPUs (Intel Xeon).", "Of these, the runs added for the analysis of the shells (methods run: r²SCAN) used 6.1 vCPU-minutes.", "Of these, the runs added for the analysis of the band edges (methods run: r²SCAN) used 6.1 vCPU-minutes.", "A calculation may also rest on runs that weren't added for it."]}}